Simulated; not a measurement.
{"formula": "SrGeS3", "space_group": "C2/m", "property": "orbital make-up of the electronic states", "method": {"name": "r²SCAN+rVV10, with Löwdin's projections of the states", "program": "our DFT code", "known_error": "In our tests on 61 crystals, our DFT code and VASP agreed within 0.05 eV on a centre and 1 point on a share nine times in ten, but another choice of orbitals often changes a share by 10 to 60% of itself, and typically moves a centre by 0.1 eV, or by 0.3 for an early metal's d and 0.7 for a metal's p."}, "notes": ["Our DFT code projects the states on free atoms' orbitals, made orthogonal by Löwdin's method, and our own script averages over energy, so counts and shares are approximate.", "A shell's centre is the mean energy of the middle 80% of its filled states, over all its element's atoms, and its marks are the means around their 10% and 90% points. Its count includes its share of the bonds, so a formally empty shell has one too.", "Energies are from the valence-band top, and states are counted down to −17 eV. A shell may have gaps between its marks, so its centre is a mean and needn't be a level. Weight in a distant band can pull a mark far out, and the centre too.", "The shares of the highest filled and the lowest empty state are means over any states that are degenerate with them. Those within 0.3 eV can differ, since a flatter band nearby can outweigh that state.", "The rest of the states lies in shells that aren't named, such as most elements' outer s, or in no orbital, as between the atoms. Most metals' empty p shells aren't projected on, so their neighbours' counts and shares take in part of that weight.", "The empty d shell of Sr is projected on for the shares, and not for the counts.", "The d shell of Sr is wide enough to take in part of the neighbours' states, so its weight in the filled states can be too high.", "The remaining notes are on the crystal's structure and ground state.", "The gap in r²SCAN+rVV10 is typically 20 to 30% too narrow, by our tests."], "values": {"filled_shells": {"Ge 4s": {"electrons_per_atom": 1.2, "centre_eV": -10.07, "lower_mark_eV": -14.6, "upper_mark_eV": -6.4}, "Ge 4p": {"electrons_per_atom": 2.2, "centre_eV": null, "lower_mark_eV": null, "upper_mark_eV": -2.6}, "S 3p": {"electrons_per_atom": 4.9, "centre_eV": -2.12, "lower_mark_eV": -5.2, "upper_mark_eV": -0.5}}, "shares_within_0.3_eV_of_the_valence_band_top_percent": {"S 3p": 95, "Sr 4d": 2, "Ge 4p": 1, "the rest": 2}, "shares_within_0.3_eV_of_the_conduction_band_bottom_percent": {"S 3p": 39, "Ge 4s": 29, "Sr 4d": 15, "Ge 4p": 8, "the rest": 10}, "shares_of_the_highest_filled_state_percent": {"S 3p": 97, "Sr 4d": 2, "the rest": 1}, "shares_of_the_lowest_empty_state_percent": {"S 3p": 31, "Ge 4s": 24, "Sr 4d": 21, "Ge 4p": 15, "the rest": 9}}, "structure": {"cell": {"a": 11.668, "b": 9.028, "c": 4.565, "beta": 91.8}, "sites": [["Sr", "4i", 0.2101, 0, 0.7528], ["Ge", "4g", 0, 0.3251, 0], ["S", "4i", 0.398, 0, 0.2403], ["S", "8j", 0.1315, 0.2057, 0.2456]], "relaxed_in": "r²SCAN+rVV10", "starting_structure": "a calculated one from the Alexandria database"}, "ground_state": {"method": "r²SCAN+rVV10", "program": "our DFT code", "energy_above_hull_meV_per_atom": 37, "magnetic_order": "none"}, "notes_on_the_results": {"notes": ["Part of Ge 4p lies far down, among the s bands, which pull its lower mark down to −12.7 eV, and can pull its centre too, which comes out at −6.38 eV, so neither is given as a value."]}, "run_times": {"this_property": ["Our DFT code, r²SCAN+rVV10 single point with density of states, 2 runs (10 atoms, 96 k-points, 768-point k-mesh for the density of states): 20 to 22 s each on 16 vCPUs (AMD EPYC).", "Of these, the runs added for the analysis of the shells (methods run: r²SCAN+rVV10) used 5.3 vCPU-minutes.", "Of these, the runs added for the analysis of the band edges (methods run: r²SCAN+rVV10) used 5.9 vCPU-minutes.", "A calculation may also rest on runs that weren't added for it."]}}